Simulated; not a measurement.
{"what": "Modifying a surface, as before an etch: added HF, on α-cristobalite SiO₂(101) with 4.9 F per nm²", "coverage": "1 HF molecule in the cell, which is 0.6 per nm², or 1/4 for each (1×1) cell of the unreconstructed face", "series": "The coverage changes, through 1, 2, 4, 6 and 8 in the cell.", "method": "Plane-wave PAW DFT in our DFT code, with a smooth cutoff centred on 570 eV, a Γ-centred 2×2 mesh, a dipole correction, and Gaussian smearing of 0.02 eV, extrapolated to zero. Slabs and gases were relaxed in r²SCAN+rVV10. RPBE, rev-vdW-DF2 and HSE06 are single points on the r²SCAN+rVV10 structures and lattice, and of those only rev-vdW-DF2 has dispersion. The cell keeps the untreated lattice, so a modified layer can be strained. Energies have no zero-point, thermal or spin–orbit terms, and none is a barrier. Each slab's energy had a search for lower electronic states, spin-polarised ones included (a lighter one in HSE06). Each gas is the lowest of a few shapes, in each functional's own lowest spin, which needn't be the measured ground state.", "starting_surface": "F₈H₈O₅₆Si₃₂, over 163.2 Å². The slab was cut from the bulk crystal, with two sheets of tetrahedra. Its lowest layers are held at the bulk's places, and their cut bonds are capped with H. Its top was annealed with the learned potential PET-MAD-S 1.6, and r²SCAN+rVV10 then chose among several forms.", "search": "Basin hopping with short anneals, on the learned potentials PET-MAD-XS and PET-MAD-S (1.6), which have no spin, tried 3,459 structures, with the added atoms on the surface, in its bonds and beneath it. The surface's own atoms could move, but none was added or lost. A structure didn't count if a molecule had come off (but for a hydride that hydrogen bonds hold), if two like added atoms had bonded, if one lay among the held atoms, or if it stood over 6 Å above the starting top. DFT calculated 16 of them and relaxed 11, with PET-MAD-S choosing the optimiser's steps. The lowest in this cell needn't be the real surface's form, nor one that it can reach.", "known_errors": "This surface's values haven't been checked against measurements. On elemental metals, r²SCAN+rVV10 overbound 14 measured adatoms by a mean 12% of their bonds (0.41 eV), and RPBE erred by 5%. Against nine measured enthalpies of reactions among main-group gases, the bare electronic energies were off by a mean 2% (0.16 eV) in r²SCAN+rVV10, 8% in RPBE, 5% in rev-vdW-DF2 and 2% in HSE06. Against four of tungsten's fluorides, which also lack spin–orbit coupling, r²SCAN+rVV10 overbound by a mean 7% (0.9 eV). Removal energies haven't been checked against measurements, and aren't etch rates. They can jump by several eV between coverages, with how well the hole heals. Of about 1,600 whose remaining atoms another calculation also reached, a fifth were over 10% lower with the rest in its lowest known form. RPBE's removal energies can be far below the others'. In one test each on Si, TiN and HfO₂, relaxing the slabs in RPBE at its own volume raised them by 1, 5 and 19% (up to 0.65 eV), which closed under a fifth of that difference. A second search, twice as hard and from another seed, ended over 0.05 eV a cell above or below the first in 3 of 78 plain overlayers, and in 33 of 76 rebuilt layers. Those 33 differed by a median 3% of the mean reaction energy (0.04 eV), and four by over 10%. On the same structures and one k-point, VASP differed from our DFT code by a mean 0.7% in both 173 reaction energies (0.01 eV) and 100 removal energies (0.03 eV). Lower structures can still have been missed. A rebuilt layer's shift of levels depends on the structure that its search ended in, which all the methods share. In 76 such layers a second search moved it by a mean 22% (0.24 eV) in r²SCAN+rVV10, and by up to 2 eV, with a change of sign. It moved 78 plain overlayers' shifts by a mean 4%, and seven of those by 0.05 to 0.5 eV.", "lowest_structure_in_r²SCAN+rVV10": "Back bonds broken in the cell: 1. Added atoms that lie beneath a neighbour, other than H on N, O or a halogen: 0. Atoms other than H, N, O, S and halogens that lie over 1.2 Å from the starting places that they best match: 1 Si (up to 1.2 Å). Still whole: 0 of the 1 HF.", "reaction_energies_eV (negative is downhill)": [{"reaction": "HF(g) → HF(surface, split or whole)", "mean_from_the_starting_surface": {"r²SCAN+rVV10": -0.48, "RPBE": -0.26, "rev-vdW-DF2": -0.39, "HSE06": -0.31}, "methods_on_its_sign": "they agree"}], "taking_off_an_atom": {"about": "The energy to take one atom of the surface into the gas, alone or with ligands from within 5 Å. PET-MAD-S ranked up to 12 unlike atoms that have enough within that reach, mostly with only their own and the nearest others, and DFT relaxed what the easiest of those left behind. That had no further search, so each value is an upper bound on its reaction's energy in this cell. A lone atom was taken from a modified site. Bonds and moves are net changes, since a like atom can drop into the hole. Only these products were tried.", "from_this_surface": [{"leaves_as": "SiF₄(g)", "its_unpaired_electrons_in_r²SCAN+rVV10": 0, "energy_eV": {"r²SCAN+rVV10": 5.19, "RPBE": 3.84, "rev-vdW-DF2": 4.65, "HSE06": 4.61}, "methods_on_the_sign": "they agree", "bonds_cut": {"Si–O": 3, "Si–F": 3}, "net_bonds_gained_by_the_rest": {"Si–O": 3}, "its_ligands": "It had 1 of its 4 ligands, and took 3 from other atoms.", "atoms_tried": 11, "largest_move_of_the_rest_Å": 3.76}]}, "the_modified_layer": {"about": "All in r²SCAN+rVV10, as means over each group. For the surface's own atoms, two numbers are the values before and after the modification. Bonds are judged by distance. A back bond joins two of the starting surface's atoms, other than H and terminal groups, and counts as broken once it's 25% longer or another atom has gone into it. ICOHP (more negative for a stronger covalent bond, and not a bond energy) and the bond order ICOBI come from our DFT code's own, still provisional projection, and compare only between bonds of the same elements. Bader's charges are left out where their basins are in doubt. Löwdin's depend on the projection, and show only trends.", "added_atoms": [{"atoms": "1 F, bonded to 1 Si", "height_over_those_Å": 0.28, "Bader_charge_e": -0.87, "Löwdin_charge_e": -0.47, "F–Si": {"length_Å": 1.575, "ICOHP_eV": -9.08, "ICOBI": 0.67}}, {"atoms": "1 H, bonded to 1 O", "height_over_those_Å": 0.66, "Bader_charge_e": 0.62, "Löwdin_charge_e": 0.45, "H–O": {"length_Å": 0.959, "ICOHP_eV": -9.13, "ICOBI": 0.79}}], "lowest_and_highest_added_atom_over_the_starting_top_Å": [-2.64, 0.79], "mean_distance_to_the_nearest_like_added_atom_Å": {"F": 12.86, "H": 12.86}, "the_surface's_atoms": [{"atoms": "1 lifted O, bonded to 1 H of the added atoms", "rise_Å": 2.63, "Bader_charge_e": [-1.68, -1.44], "change_of_Löwdin_charge_e": 0.07, "back_bonds_an_atom": {"before": 2.0, "kept": 1.0, "broken": 1.0}, "kept_back_bonds": {"to": "Si", "length_Å": [1.615, 1.607], "ICOHP_eV": [-8.97, -9.46], "ICOBI": [0.751, 0.835]}}, {"atoms": "1 Si, bonded to 1 F of the added atoms", "rise_Å": -0.01, "Bader_charge_e": [3.36, 3.37], "change_of_Löwdin_charge_e": 0.07, "back_bonds_an_atom": {"before": 4.0, "kept": 3.0, "broken": 1.0}, "kept_back_bonds": {"to": "O", "length_Å": [1.614, 1.608], "ICOHP_eV": [-9.08, -9.18], "ICOBI": [0.756, 0.769]}}], "broken_back_bonds_in_the_cell": 1}, "levels_eV": {"about": "The edges are the highest filled and lowest empty levels on the mesh, from the vacuum over the top face. The whole slab's are often states of its untreated back, so the upper half's take only levels with a third or more of their weight above about the starting slab's middle, and can jump by 1 eV or more as a level crosses that share. They are a thin slab's, which may be surface states, and aren't the bulk's ionisation energy or electron affinity.", "edges": {"r²SCAN+rVV10": {"before": {"whole_slab": [-9.39, -2.32], "upper_half": [-9.39, -2.32]}, "after": {"whole_slab": [-9.02, -2.09], "upper_half": [-9.02, -2.09]}}, "HSE06": {"before": {"whole_slab": [-10.29, -2.06], "upper_half": [-10.31, -2.06]}, "after": {"whole_slab": [-9.98, -1.84], "upper_half": [-9.98, -1.84]}}}, "rise_of_the_vacuum_level_over_the_held_atoms'_potential": {"r²SCAN+rVV10": -0.24, "RPBE": -0.23, "rev-vdW-DF2": -0.24, "HSE06": -0.24}}, "other_structures": {"others_that_r²SCAN+rVV10_relaxed_to_within_0.01_to_0.2_eV_a_cell": 2, "some_with_other_sites_or_bonds (which needn't be the next lowest)": [{"r²SCAN+rVV10_energy_above_this_one_eV_a_cell": 0.21, "added_atoms": "1 F bonded to 1 H; 1 H bonded to 1 F. Broken bonds of the surface's own: 0."}]}, "structure": {"about": "Relaxed in r²SCAN+rVV10, in Cartesian Å, and without its 40 deepest atoms.", "cell": [[12.857, 0.0, 0.0], [-2.052, 12.692, 0.0], [0.0, 0.0, 28.0]], "added": ["H 7.92 8.54 11.02", "F 9.01 7.82 7.59"], "others": ["F 8.49 11.28 10.47", "O 8.61 8.65 10.36", "F -0.46 5.37 10.21", "F 3.26 2.15 10.20", "F 4.94 11.59 10.16", "F 5.13 7.90 9.84", "F 8.78 4.72 9.81", "F 12.52 1.57 9.79", "F 1.33 11.13 9.77", "Si 8.69 10.03 9.53", "O 10.15 10.12 8.87", "O 1.04 6.93 8.84", "O 4.75 3.72 8.83", "O 8.45 0.51 8.81", "Si -0.26 5.98 8.78", "Si 3.46 2.77 8.78", "Si 5.11 12.25 8.75", "O 5.84 0.41 8.40", "O 11.27 6.82 8.39", "O 2.14 3.61 8.39", "O 7.55 10.15 8.39", "Si 5.06 7.38 8.35", "Si 8.74 4.16 8.34", "Si 12.45 1.03 8.31", "Si 1.25 10.56 8.31", "O 9.62 2.83 8.26", "O 5.92 6.03 8.24", "O 2.17 9.24 8.21", "O -1.54 12.41 8.18", "O 3.53 7.05 7.95", "O -0.26 10.15 7.94", "O 10.94 0.61 7.93", "O 7.22 3.80 7.92", "Si -1.72 10.83 7.83", "Si 9.47 1.27 7.83", "Si 2.05 7.68 7.83", "Si 5.76 4.47 7.83", "O -0.08 4.79 7.70", "O 3.63 1.59 7.69", "O 5.26 11.09 7.63", "O 5.69 8.50 7.39", "O 9.36 5.28 7.35", "O 0.14 2.19 7.33", "Si 6.38 9.96 7.32", "Si 0.93 3.59 7.32", "Si 4.65 0.40 7.31", "Si 10.09 6.71 7.31", "O 1.81 11.68 7.30", "O 1.47 7.48 6.34", "O 10.57 10.64 6.33", "O 5.17 4.31 6.33", "O 8.90 1.13 6.33", "O 10.68 6.98 5.84", "O 5.25 0.65 5.83", "O 1.52 3.82 5.83", "O 6.94 10.17 5.83", "O 6.68 5.85 4.87", "O 10.41 2.68 4.87", "O 2.95 9.02 4.86", "O -0.78 12.19 4.86", "Si 10.78 11.24 4.85", "Si 1.65 8.07 4.85", "Si 5.38 4.89 4.84", "Si 9.10 1.72 4.84"]}, "run_times": ["r²SCAN+rVV10 relaxation of the starting surface in our DFT code, with other functionals' single points (104 atoms): 578 s on 16 vCPUs (AMD EPYC).", "r²SCAN+rVV10 relaxations of a gas in our DFT code, with other functionals' single points, 2 runs (2 to 5 atoms): 69 to 1,851 s each on 8 vCPUs (AMD EPYC).", "relaxations with the treatment undone, on the learned potential PET-MAD-S (1.6): 88 s on 16 vCPUs (Intel Xeon).", "HSE06 single points in our DFT code, from r²SCAN+rVV10's states (104 atoms): 36 s on one H200.", "basin hopping on the learned potentials PET-MAD-XS and PET-MAD-S (1.6), 2 runs (106 atoms): 615 to 1,084 s each on 16 vCPUs (AMD EPYC).", "r²SCAN+rVV10 relaxations of a coverage's candidates in our DFT code, with other functionals' single points (106 atoms): 4,330 s on 16 vCPUs (Intel Xeon).", "r²SCAN+rVV10 relaxations of the surfaces that products leave behind, in our DFT code, with other functionals' single points (101 atoms): 992 s on 16 vCPUs (Intel Xeon).", "HSE06 single points in our DFT code, from r²SCAN+rVV10's states (106 atoms): 1,983 s on 32 vCPUs (AMD EPYC 9755)."]}